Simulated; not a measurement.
{"formula": "Na2Ni(PO4)F", "space_group": "P2_1/c", "property": "relaxed structure and formation energy", "method": {"name": "r²SCAN+U (U = 2.4 eV on Ni)", "program": "dft", "known_error": "On oxides and halides with a U in our tests, it missed measured formation enthalpies by 0.03 eV per atom and volumes by 1% on average. Its competing phases and elements may have used any of our builds. Put on one zero, their energies agreed within 0.13 meV per atom in nine of ten, but about one magnetic run in fifty ended in another state."}, "notes": ["A learned potential took the relaxation's first steps, and DFT finished it. No distortion of lower symmetry was looked for, except any that an order of spins or orbitals brings, so the crystal may be unstable against one.", "The hull is built from a list of measured and predicted phases of these elements, in the same method. Most of those were relaxed by a learned potential and then loosely by DFT, which in a few left the potential's cell as it was.", "The energies of the metals with a U, and of O₂, F₂ and Cl₂, each have a shift that is fitted to measured formation enthalpies.", "In our tests on fluorides of Cr and Co, the method favoured the metal's higher valence by about 0.2 eV per metal atom, which bears on the energy above the hull.", "A label such as Na1 counts that element's sites, in the structure's order.", "The formation energy is relative to bcc Na, Ni's fitted energy, black P (measured enthalpies usually start from red P or else from white P, which lies higher), O₂'s fitted energy and F₂'s fitted energy.", "Our list of phases has no other structure of this formula, so none was compared.", "In our tests on oxides of divalent Mn or Ni, the gap in r²SCAN with a U was mostly too narrow, by up to 1.8 eV.", "r²SCAN+U can choose the wrong magnetic order, or give one to a crystal that really has none."], "caution": "Some of these results are doubtful; see the notes after them.", "values": {"formation_energy_eV_per_atom": -2.393, "energy_above_hull_meV_per_atom": 0, "band_gap_eV": 4.29, "gap_is_direct": false, "least_direct_gap_eV": 4.53, "density_g_per_cm3": 3.53, "volume_Å3_per_atom": 11.42, "magnetic_order": "ferromagnetic", "kind_of_order_is_decided_in_this_method": false, "net_moment_μB_per_formula_unit": 2.0, "dimensions_of_bonding": 3, "is_polar": false, "nearest_neighbours_Å": {"P–O": 1.52, "Ni–F": 2.02, "Na–O": 2.28, "Na–F": 2.32}, "neighbours": {"Na1 and Na4": "5 O (4 at 2.28 to 2.48 and 1 at 2.80 to 2.82 Å) and 2 F at 2.34 to 2.37 Å", "Na2 and Na3": "2 F at 2.32 to 2.58 Å and 5 O (4 at 2.34 to 2.44 and 1 at 2.93 Å)", "Ni1 and Ni2": "2 F at 2.02 to 2.09 Å and 4 O at 2.04 to 2.09 Å [NiF₂O₄ octahedron, angles 76 to 105°]", "P1 and P2": "4 O at 1.52 to 1.56 Å", "O1 and O8": "1 P at 1.54 Å, 1 Ni at 2.05 Å (P–O–Ni 140 to 143°) and 3 Na (2 at 2.40 to 2.48 and 1 at 2.80 to 2.82 Å)", "O2 and O7": "1 P at 1.56 Å, 1 Ni at 2.04 to 2.05 Å (P–O–Ni 129°) and 2 Na at 2.37 to 2.39 Å", "O3 and O6": "1 P at 1.52 Å and 4 Na (3 at 2.28 to 2.44 and 1 at 2.93 Å)", "O4 and O5": "1 P at 1.55 Å, 2 Ni at 2.05 to 2.09 Å and 1 Na at 2.36 Å", "F1": "2 Ni at 2.08 and 2.09 Å (85° apart) and 4 Na (2 at 2.32, 1 at 2.34 and 1 at 2.37 Å)", "F2": "2 Ni at 2.02 and 2.03 Å (113° apart) and 4 Na (2 at 2.35, 1 at 2.56 and 1 at 2.58 Å)"}, "shortest_distances_of_other_pairs_Å": {"Ni–Ni": 2.82, "Na–Ni": 3.02, "Na–Na": 3.07, "Na–P": 3.12}, "lowest_mixture_of_other_formulas": [{"formula": "NaNiPO4", "space_group": "Pnma", "share_of_atoms": 0.778, "formation_energy_eV_per_atom": -2.202, "structure_is_from": "the Materials Project"}, {"formula": "NaF", "space_group": "Fm-3m", "share_of_atoms": 0.222, "formation_energy_eV_per_atom": -2.962, "structure_is_from": "the Materials Project"}], "energy_above_that_mixture_meV_per_atom": -23}, "measured": ["Measured at 293 K: a = 13.458 Å, b = 5.199 Å, c = 13.698 Å and β = 120.58° (Dalton Transactions, 2012; COD 7018887). The relaxed volume is 0.4% smaller. In the measured cell, the relaxed fractional coordinates put every atom within 0.04 Å of its measured place.", "Measured: volume 11.46 Å³/atom (293 K, diffraction)."], "structure": {"cell": {"a": 13.445, "b": 5.18, "c": 13.702, "beta": 120.53}, "sites": [["Na", "4e", 0.0818, 0.2282, 0.4129], ["Na", "4e", 0.1709, 0.737, 0.0806], ["Na", "4e", 0.3294, 0.2378, 0.6606], ["Na", "4e", 0.418, 0.74, 0.5811], ["Ni", "4e", 0.1769, 0.7141, 0.352], ["Ni", "4e", 0.3228, 0.2218, 0.9252], ["P", "4e", 0.0881, 0.1996, 0.177], ["P", "4e", 0.4116, 0.7066, 0.8383], ["O", "4e", 0.0418, 0.7368, 0.879], ["O", "4e", 0.1071, 0.5952, 0.7006], ["O", "4e", 0.132, 0.2141, 0.5993], ["O", "4e", 0.1533, 0.1588, 0.7929], ["O", "4e", 0.3454, 0.6491, 0.3875], ["O", "4e", 0.3678, 0.7122, 0.2162], ["O", "4e", 0.3935, 0.0881, 0.3449], ["O", "4e", 0.4587, 0.2288, 0.0886], ["F", "4e", 0.2477, 0.0046, 1], ["F", "4e", 0.2526, 0.5055, 0.9717]], "relaxed_in": "r²SCAN+U (U = 2.4 eV on Ni)", "before_relaxation": {"source": "a measured one from the Crystallography Open Database", "space_group": "P2_1/c", "cell": {"a": 13.458, "b": 5.199, "c": 13.698, "beta": 120.58}, "sites": [["Na", "4e", 0.0812, 0.2296, 0.4118], ["Na", "4e", 0.1704, 0.7387, 0.0806], ["Na", "4e", 0.33, 0.2398, 0.6615], ["Na", "4e", 0.4189, 0.7421, 0.5824], ["Ni", "4e", 0.1765, 0.7164, 0.351], ["Ni", "4e", 0.3231, 0.2233, 0.9248], ["P", "4e", 0.0874, 0.2015, 0.177], ["P", "4e", 0.4117, 0.7081, 0.8385], ["O", "4e", 0.0416, 0.7378, 0.8767], ["O", "4e", 0.1076, 0.5922, 0.7016], ["O", "4e", 0.1303, 0.2172, 0.5964], ["O", "4e", 0.1539, 0.1578, 0.7919], ["O", "4e", 0.3452, 0.6489, 0.3862], ["O", "4e", 0.3689, 0.7165, 0.2188], ["O", "4e", 0.3941, 0.0852, 0.346], ["O", "4e", 0.4589, 0.2314, 0.0884], ["F", "4e", 0.2473, 0.0043, 0.9981], ["F", "4e", 0.2516, 0.5047, 0.9704]]}}, "notes_on_the_results": {"notes": ["Through their 5 O and 2 F, Na1 and Na4 each share faces with 3 Na and 2 Ni, edges with 1 Ni and 1 P, and corners with 5 Na, 1 Ni and 3 P. Through their 5 O and 2 F, Na2 and Na3 each share faces with 5 Na and 1 Ni, an edge with 1 P, and corners with 3 Na, 3 Ni and 3 P. Through its 4 O and 2 F, each Ni shares faces with 3 Na and 1 Ni, an edge with 1 Na, and corners with 4 Na, 1 Ni (Ni–F–Ni 113°) and 4 P. Through its 4 O, each P shares edges with 2 Na, and corners with 6 Na and 4 Ni.", "The relaxed crystal is itself among the listed phases, one from the Materials Project, and the Materials Project or the COD lists a sample in its space group.", "The magnetic order is undecided, since the lowest states are too close to rank with confidence.", "The gap depends on the order: in r²SCAN+U and on the same k-points, another state, with opposed spins and no net moment, has a gap that is 0.09 eV wider.", "Occupations of the d shells' natural orbitals, out of 1 for each spin, with U = 2.4 eV on Ni: Ni1, majority 1.00 × 5 and minority 1.00 × 3, 0.12, 0.11; Ni2, majority 1.00 × 5 and minority 1.00 × 3, 0.12, 0.11.", "The band gap runs from the top of the valence bands at Γ in the majority spin to the bottom of the conduction bands at the zone-boundary point k = (0.5, 0, 0) in the other. At their nearest, the two edges' k-points lie 0.27 Å⁻¹ apart. The least direct gap within one spin lies at Γ. Here k is in the reciprocal axes of the conventional cell."]}, "run_times": {"relaxation_and_ground_state": ["The learned potential PET-OMat, first guess at the structure, which DFT may not use (72 atoms): 17 s on 4 vCPUs (AMD EPYC).", "r²SCAN+U single point, 64 runs: from 10 s (72 atoms, 15 k-points, light settings) to 2.4 min (72 atoms, 63 k-points, spin-polarised) on 16 vCPUs, summing to 51 min.", "r²SCAN+U relaxation (72 atoms, 15 k-points, spin-polarised, 5 steps): 39 s on 16 vCPUs (AMD EPYC).", "r²SCAN+U single point with band energies, 2 runs (72 atoms, 63 k-points, spin-polarised): 88 s (bands at 21 k-points) and 3.5 min (bands at 74 k-points) on 16 vCPUs (AMD EPYC).", "Together these used 15 vCPU-hours."]}}